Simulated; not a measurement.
{"formula": "ZrNi", "space_group": "Cmcm", "property": "relaxed structure and ground state", "method": {"name": "RPBE", "program": "dft", "in_general": "The crystal is relaxed with density functional theory in a plane-wave PAW code, using RPBE, a GGA functional, with spin. DFT starts from a learned potential's guess (PET-MAD or PET-OMat) where that lies near the starting structure, and from the starting structure too where the guess goes far. A few collinear magnetic orders are tried wherever a moment survives, and the relaxation keeps the starting symmetry unless such an order lowers it. All this is at 0 K, for perfectly ordered crystals, without zero-point energy, spin–orbit coupling, a Hubbard U or long-range dispersion forces."}, "structure": {"cell": {"a": 3.323, "b": 10.074, "c": 4.108}, "sites": [["Zr", "4c", 0, 0.139, 0.25], ["Ni", "4c", 0, 0.4169, 0.25]], "relaxed_in": "RPBE", "starting_structure": "a measured one from the Crystallography Open Database", "before_relaxation": {"space_group": "Cmcm", "cell": {"a": 3.268, "b": 9.937, "c": 4.101}, "sites": [["Zr", "4c", 0, 0.1391, 0.25], ["Ni", "4c", 0, 0.4183, 0.25]]}}, "values": {"volume_Å3_per_atom": 17.19, "density_g_per_cm3": 7.24, "formation_energy_eV_per_atom": -0.466, "band_gap_eV": 0.0, "magnetic_order": "none"}, "measured": ["Measured at an unlisted temperature: a = 3.268 Å, b = 9.937 Å and c = 4.101 Å (Kirkpatrick et al., Acta Crystallographica 15, 252, 1962; COD 2310219). The relaxed volume is 3.3% larger. In the measured cell, the relaxed fractional coordinates put every atom within 0.02 Å of its measured place."], "notes_on_the_results": {"notes": ["Relaxed ZrNi: space group Cmcm, 4 atoms in the primitive cell, 17.19 Å³ per atom, 7.24 g/cm³", "Neighbours: Zr has 7 Ni (4 at 2.70, 2 at 2.79 and 1 at 2.80 Å) and 8 Zr (2 at 3.32, 4 at 3.46 and 2 at 3.47 Å). Ni has 2 Ni at 2.65 Å and 7 Zr (4 at 2.70, 2 at 2.79 and 1 at 2.80 Å).", "Formation energy: −0.466 eV per atom, from hcp Zr (space group P6_3/mmc) and ferromagnetic fcc Ni (space group Fm-3m).", "Magnetism: no moments. No lower state came from starting with parallel or opposed spins.", "Band gap (RPBE): none, so it is a metal. The density of states at the Fermi level, averaged over about 0.1 eV, is 0.63 per eV per atom."]}, "run_times": {"this_calculation": ["RPBE single point, 10 runs: from 2 s (4 atoms, 480 k-points, light settings) to 53 s (8 atoms, 240 k-points, spin-polarised, light settings) on 4 vCPUs, summing to 2.4 min.", "RPBE single point (8 atoms, 270 k-points, spin-polarised, light settings): 9 s on 16 vCPUs (AMD EPYC).", "RPBE relaxation (4 atoms, 576 k-points, 7 steps): 16 s on 4 vCPUs (AMD EPYC).", "RPBE relaxation (4 atoms, 3,072 k-points, 6 steps): 18 s on 16 vCPUs (AMD EPYC).", "RPBE single point with band energies (4 atoms, 648 k-points, bands at 490 k-points): 8 s on 4 vCPUs (AMD EPYC).", "Together these used 18 vCPU-minutes."]}}